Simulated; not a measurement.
{"formula": "TbMgCo4", "space_group": "F-43m", "property": "surface energy and work function", "of": {"face": "(1 1 1)", "terminations": ["half a plane of Co, with Tb at 0.50 Å beneath it as cut", "half a plane of Co, with Mg at 0.51 Å beneath it as cut"]}, "method": {"name": "r²SCAN on a slab", "program": "our DFT code", "known_error": "In our r²SCAN tests on four faces of Fe and Ni, work functions were 0.25 to 1.0 eV too low, and Fe's mean surface energy matched measurement; other magnets' are untested."}, "notes": ["The slab was started in the crystal's magnetic order, and no other was tried at the face.", "The surface stress is rough: in our test on one face of a metal, it went from 0.8 to 1.9 N/m with the mesh and the thickness.", "The moments are sizes, for each element's outermost atoms, however deep those lie. Each is within a sphere whose radius is about 0.4 of its atom's shortest bond, so a change in that bond at the face changes the value by that alone.", "The cut leaves half of one plane on each side, and a face that ends in a whole plane can have very different values.", "The cut breaks 21.1 Mg–Co (2.91 Å), 21.1 Tb–Co (2.91 Å), 14.1 Co–Co (2.48 Å) and 14.1 Tb–Mg (3.04 Å) bonds per nm², for the two new faces together.", "The slab's two sides differ, so its energy and stress are their means, and any pair of numbers is in the order of the terminations.", "The slab is bare and stoichiometric. A learned potential (PET-OMat) chose its cut and starting positions, from which r²SCAN relaxed it, with its middle held. A reconstruction may have been missed, and no other thickness was tried.", "The remaining notes are on the crystal's structure and ground state.", "Tb is calculated as trivalent, with its 4f electrons held in the core, so their moment and levels are left out. Its PAW file is pslibrary's, regenerated with an added f projector that was set by agreement with VASP.", "r²SCAN puts the magnetic metals Cr, Fe and Co too low in energy beside many of their compounds, so one that has been made can seem unstable, most of all where that element is among its competing phases.", "r²SCAN can give a metal moments that are too large, or that the real one lacks, and can choose the wrong order."], "values": {"mean_surface_energy_J_per_m2": 1.62, "work_function_eV": [2.69, 3.35], "mean_tensile_surface_stress_averaged_over_directions_N_per_m": 2.6, "outer_atoms_move_out_from_slab_middle_A": [{"Co": -0.32}, {"Co": -0.31}], "moment_within_spheres_of_topmost_atoms_μB": [{"Co": 1.9}, {"Co": 1.99}], "their_moment_within_spheres_in_the_crystal_μB": [{"Co": 1.71}, {"Co": 1.71}]}, "structure": {"cell": {"a": 7.016}, "sites": [["Tb", "4a", 0, 0, 0], ["Mg", "4c", 0.25, 0.25, 0.25], ["Co", "16e", 0.6252, 0.6252, 0.6252]], "relaxed_in": "r²SCAN", "starting_structure": "a calculated one from the Materials Project", "slab": {"atoms": 36, "thickness_A": 12.2, "surface_cell": {"a": 4.96, "b": 8.59, "gamma": 90.0}}}, "ground_state": {"method": "r²SCAN", "program": "our DFT code", "energy_above_hull_meV_per_atom": 24, "magnetic_order_without_4f_moments": "ferromagnetic"}, "notes_on_the_results": {"notes": ["Another cut of this face gives 1.69 J/m², as the mean of its two sides."]}, "run_times": {"this_property": ["The learned potential PET-OMat, first guess at the structure, which DFT may not use (6 atoms): 8 s on 4 vCPUs (AMD EPYC).", "The learned potential PET-OMat, screening and relaxations of candidate slabs, 3 runs (at most 96 atoms): from 32 s (1 face) to 2.2 min (7 faces) on 16 vCPUs, summing to 3.4 min.", "Our DFT code, r²SCAN relaxation in a fixed cell (18 atoms, 64 k-points, spin-polarised, cell with vacuum, 4 steps): 1.8 min on 4 vCPUs (Intel Xeon 6975P-C).", "Our DFT code, r²SCAN relaxation in a fixed cell, 4 runs (spin-polarised, cell with vacuum, 5 steps): from 1.7 min (18 atoms, 64 k-points) to 4.3 min (30 atoms, 48 k-points) on 16 vCPUs, summing to 11 min.", "Our DFT code, r²SCAN relaxation in a fixed cell (30 atoms, 48 k-points, spin-polarised, cell with vacuum, 7 steps): 9 s on one H100 GPU.", "Our DFT code, r²SCAN single point, 4 runs (spin-polarised): from 85 s (18 atoms, 121 k-points, cell with vacuum) to 22 min (12 atoms, 1,216 k-points) on 4 vCPUs, summing to 31 min.", "Our DFT code, r²SCAN single point, 7 runs (spin-polarised): from 2.0 min (12 atoms, 1,232 k-points) to 6.8 min (36 atoms, 64 k-points, cell with vacuum) on 16 vCPUs, summing to 24 min.", "Together these used 12 vCPU-hours and 9 s of an H100.", "These runs were for 6 cuts of its faces together."]}}